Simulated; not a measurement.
{"formula": "Ba2(O2)F2", "space_group": "P2_1/c", "property": "refractive index and optical absorption", "method": {"name": "r²SCAN by independent particles, moved to HSE06's gap, without excitons, local fields, phonons or spin–orbit coupling", "program": "dft", "known_error": "In our tests on 54 crystals with direct gaps over 1.2 eV, it missed the refractive index measured below the gap by 3% on average, while Abbe numbers were about a quarter too high, and absorption near the edge was often only half the measured."}, "notes": ["Coordinates of k are in the reciprocal axes of the conventional cell.", "The remaining notes are on the crystal's structure and ground state.", "The gap in r²SCAN is typically 20 to 30% too narrow, by our tests."], "caution": "The crystal's structure or ground state is in some doubt; see the notes after the results.", "structure": {"cell": {"a": 6.522, "b": 5.544, "c": 6.313, "beta": 98.67}, "sites": [["Ba", "4e", 0.248, 0.0101, 0.2773], ["O", "4e", 0.4624, 0.1193, 0.9569], ["F", "4e", 0.0137, 0.747, 0.9984]], "relaxed_in": "r²SCAN", "starting_structure": "a calculated one from the Alexandria database"}, "values": {"refractive_index_at_long_wavelengths": 1.66, "electronic_permittivity": 2.74, "refractive_index_at_589_nm": 1.67, "refractive_index_at_589_nm_by_polarisation": {"at 24° from a": 1.64, "at 16° from c": 1.66, "along b": 1.72}, "birefringence_at_long_wavelengths": 0.066, "birefringence_at_589_nm": 0.072, "abbe_number": 52, "onset_of_direct_absorption_at_1_per_μm_eV": 5.42, "onset_above_band_gap_eV": 0.37, "onset_of_direct_absorption_at_10_per_μm_eV": 5.69, "direct_absorption_at_589_nm_per_μm": 0, "efficiency_of_an_ideal_solar_cell_0.5_μm_thick_by_direct_absorption_percent": 0.0}, "ground_state": {"method": "r²SCAN", "program": "dft", "energy_above_hull_meV_per_atom": 94, "magnetic_order": "none"}, "notes_on_the_results": {"notes": ["Every transition is moved up by 1.21 eV, which makes the least direct gap 5.11 eV, as in HSE06. The band gap in HSE06 is 5.06 eV, and without phonons nothing is absorbed between the two.", "The transition across r²SCAN's least direct gap, at a point near k = (0, 0.19, 0), is weak: its Kane energy 2|p|²/m is 0.01 eV, as a mean over polarisations. No transition at that point up to 3.0 eV higher has a mean Kane energy of 1 eV.", "Direct absorption that is under 1 per μm, but can still matter in a thick piece, begins at the least direct gap of 5.11 eV.", "Some polarisation reaches 1 per μm at 5.31 eV, and at 5.52 eV all of them do, a spread of 0.20 eV. The first polarisation lies along b and the last at 25° from a, 90° apart.", "Up to 12 eV, the mean ε₂, smoothed by 0.1 eV, has peaks of 0.66 at 6.1 eV, 1.3 at 7.1 eV, 2.5 at 9.6 eV and 5.7 at 10.8 eV.", "The onsets share the error of HSE06's gap. In our tests on crystals other than halides to which it gave 4 to 6 eV, HSE06 missed 14 measured band gaps by 0.4 eV on average, nearly always too narrow, and 28 edges of absorption by as much, either way.", "The remaining notes are on the crystal's structure and ground state.", "Another structure of this formula, one from OQMD in space group C2/m, lies 76 meV per atom below the crystal."]}, "run_times": {"this_property": ["HSE06 single point with band energies (12 atoms, 24 k-points, bands at 6 k-points): 10 s on 16 vCPUs (Intel Xeon).", "r²SCAN single point with independent-particle optics (12 atoms, 80 k-points, 111 bands, k·p interpolation between the k-points): 26 s on 4 vCPUs (AMD EPYC).", "r²SCAN single point with independent-particle optics (12 atoms, 80 k-points, 1 k-point for the optics, 45 empty bands): 12 s on 4 vCPUs (AMD EPYC).", "Together these used 5.2 vCPU-minutes."]}}